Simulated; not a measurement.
{"formula": "WPd4", "space_group": "R-3m", "property": "relaxed structure and formation energy", "method": {"name": "r²SCAN", "program": "dft", "known_error": "On alloys and other crystals with few anions or none in our tests, it missed measured formation enthalpies by 0.05 eV per atom and volumes by 1.5% on average. Its competing phases and elements may have used any of our builds. Put on one zero, their energies agreed within 0.13 meV per atom in nine of ten, but about one magnetic run in fifty ended in another state."}, "notes": ["A learned potential took the relaxation's first steps, and DFT finished it. No distortion of lower symmetry was looked for, except any that an order of spins or orbitals brings, so the crystal may be unstable against one.", "The values with spin–orbit coupling rest on a further run, with no atom moved. All the others leave it out.", "The hull is built from a list of measured and predicted phases of these elements, in the same method. Most of those were relaxed by a learned potential and then loosely by DFT, which in a few left the potential's cell as it was.", "In our tests the cohesive energies of 22 transition metals missed by 0.4 eV per atom on average, and a compound carries its elements' errors in proportion.", "The states at the Fermi level are averaged over about 0.1 eV.", "A label such as Pd1 counts that element's sites, in the structure's order.", "The formation energy is relative to bcc W and fcc Pd (ferromagnetic in r²SCAN, unlike the real metal; the moments lower that metal by about 10 meV per Pd atom).", "The relaxed crystal is itself among the listed phases, one from the Materials Project."], "structure": {"cell": {"a": 2.772, "c": 33.911}, "sites": [["W", "3a", 0, 0, 0], ["Pd", "6c", 0, 0, 0.2004], ["Pd", "6c", 0, 0, 0.3984]], "relaxed_in": "r²SCAN", "before_relaxation": {"source": "a calculated one from the Materials Project", "space_group": "R-3m", "cell": {"a": 2.774, "c": 33.959}, "sites": [["W", "3a", 0, 0, 0], ["Pd", "6c", 0, 0, 0.2005], ["Pd", "6c", 0, 0, 0.3985]]}}, "values": {"formation_energy_eV_per_atom": 0.006, "energy_above_hull_meV_per_atom": 102, "cohesive_energy_eV_per_atom": 4.87, "band_gap_eV": 0.0, "states_at_fermi_level_per_eV_per_atom": 1.08, "unenhanced_sommerfeld_coefficient_mJ_per_K2_per_mol_of_atoms": 2.55, "density_g_per_cm3": 13.45, "volume_Å3_per_atom": 15.05, "magnetic_order": "none", "formation_energy_with_spin_orbit_eV_per_atom": 0.008, "band_gap_with_spin_orbit_eV": 0.0, "states_at_fermi_level_with_spin_orbit_per_eV_per_atom": 1.02, "dimensions_of_bonding": 3, "is_polar": false, "nearest_neighbours_Å": {"W–Pd": 2.73, "Pd–Pd": 2.77}, "neighbours": {"W": "6 Pd at 2.73 Å and 6 W at 2.77 Å [cuboctahedron]", "Pd1": "12 Pd (6 at 2.77, 3 at 2.79 and 3 at 2.80 Å) [cuboctahedron]", "Pd2": "3 W at 2.73 Å and 9 Pd (6 at 2.77 and 3 at 2.80 Å) [cuboctahedron]"}, "lowest_mixture_of_other_formulas": [{"formula": "WPd8", "space_group": "I4/mmm", "share_of_atoms": 0.9, "formation_energy_eV_per_atom": -0.107, "structure_is_from": "Alexandria"}, {"formula": "W", "share_of_atoms": 0.1}], "energy_above_that_mixture_meV_per_atom": 102}, "notes_on_the_results": {"notes": ["Another structure of this formula, one built by analogy with a form of WNi₄, in space group I4/m, lies 77 meV per atom below the crystal. That structure has a formation energy of −0.071 eV per atom and 14.8 Å³ per atom, and is listed with 5 atoms in its primitive cell. On its own mesh of k-points, that structure's gap is zero in r²SCAN.", "No lower state came from starting with parallel or opposed spins."]}, "run_times": {"relaxation_and_ground_state": ["The learned potential PET-MAD, first guess at the structure, which DFT may not use (5 atoms): 39 s on 4 vCPUs (Intel Xeon).", "r²SCAN single point, 13 runs: from 7 s (5 atoms, 512 k-points, light settings) to 17 s (10 atoms, 256 k-points, spin-polarised, light settings) on 4 vCPUs (AMD EPYC), summing to 2.7 min.", "r²SCAN single point, 3 runs (10 atoms, 256 k-points, spin-polarised, light settings): 9 to 14 s each on 16 vCPUs (AMD EPYC), summing to 36 s.", "r²SCAN relaxation (5 atoms, 675 k-points, 5 steps): 16 s on 4 vCPUs (AMD EPYC).", "r²SCAN single point with band energies (5 atoms, 675 k-points, bands at 315 k-points): 20 s on 4 vCPUs (AMD EPYC).", "r²SCAN single point with density of states (5 atoms, 289 k-points, 2,312-point k-mesh for the density of states): 20 s on 4 vCPUs (AMD EPYC).", "r²SCAN+SOC single point with density of states (5 atoms, 289 k-points, 2,312-point k-mesh for the density of states): 20 s on 16 vCPUs (AMD EPYC).", "Together these used 32 vCPU-minutes."]}}